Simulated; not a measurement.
{"formula": "Ni3Cu4Zn2", "space_group": "C2/m", "property": "optical response and colour of a metal", "method": {"name": "r²SCAN", "program": "dft", "known_error": "In our tests on 21 metals, its reflectance near 633 nm missed the measured one by 4 percentage points in the median, but by 19 to 28 in copper, TiN and AuAl₂, and in an earlier test by 38 in VN."}, "notes": ["The spectrum is that of independent particles, without local fields or spin–orbit coupling. The free electrons' damping isn't calculated, but taken as 0.1 eV. The transitions between bands are smeared by 0.1 eV, and their lifetimes, which would smooth peaks and dips, are left out.", "A reflectance is a flat surface's at normal incidence, and the colour is that of its mirror reflection in daylight. They and ε are means over polarisations. The film is free-standing and has that mean ε, and the sunlight is AM1.5G. The sphere is far smaller than the wavelength, and a value for a range is a mean over photon energy.", "r²SCAN puts the filled d bands of Cu too high, so any transitions from them begin too low, in a true metal by some tenths of an eV.", "The lowest plasmon is taken as the first energy at which ε₁ rises through zero with an ε₂ under 2, or under 5 if that zero is sharp. The strongest peak of energy loss can lie far higher. Over 8 eV ε₁ often grazes zero, so the plasmon can be many eV wide, and another zero could have counted. Its energy hasn't been tested against measurement."], "structure": {"cell": {"a": 7.977, "b": 3.586, "c": 7.567, "beta": 108.77}, "sites": [["Ni", "2a", 0, 0, 0], ["Ni", "4i", 0.3346, 0, 0.4451], ["Cu", "4i", 0.0023, 0, 0.3373], ["Cu", "4i", 0.3341, 0, 0.111], ["Zn", "4i", 0.3319, 0, 0.7745]], "relaxed_in": "r²SCAN", "starting_structure": "a calculated one from the Alexandria database"}, "values": {"unscreened_plasma_energy_of_free_electrons_eV": 6.18, "polarisation_of_plasmon_and_onset": "none, as they are those of the mean ε", "lowest_plasmon_eV": 11.04, "interband_onset_eV": null, "reflectance_percent": {"450 nm": 57, "550 nm": 57, "633 nm": 61, "650 nm": 62}, "permittivity_at_633_nm": {"ε1": -7.6, "ε2": 17}, "interband_ε2": {"0.5 eV": 48, "0.75 eV": 27, "1 eV": 24, "1.25 eV": 21, "1.5 eV": 20, "2 eV": 16, "3 eV": 10, "5 eV": 7.5}, "plasmonic_quality_−ε1/ε2_at_633_nm": 0.46, "colour_CIELAB": {"L*": 81, "a*": 2, "b*": 1, "C*": 2}, "sunlight_absorbed_by_an_opaque_piece_percent": 33, "daylight_through_a_10_nm_film_percent": 27, "width_of_hyperbolic_range_eV": 0.0, "absorption_of_a_small_sphere_in_water_um2_per_um3": {"400 to 700 nm": 19, "700 to 1350 nm": 5.1}, "mean_interband_ε2_from_800_to_2500_nm": 25}, "ground_state": {"method": "r²SCAN", "program": "dft", "energy_above_hull_meV_per_atom": 47, "magnetic_order": "none"}, "notes_on_the_results": {"notes": ["With the transitions between bands, the lowest plasmon lies at 11.04 eV, where the mean ε₁ rises through zero and ε₂, with the free electrons' part, is 1.8.", "The mean ε₂ of the transitions between bands is already over 1 at 0.3 eV, the lowest energy that is looked at, so no onset is given. A clear window, in which it stays under 1 just above the plasmon, is looked for only where the plasmon lies under 5 eV.", "At 633 nm, depending on the polarisation, the reflectance runs from 59 to 65%, a contrast of 6 points.", "The absorption of a small sphere of it in water has no strong, clear peak between 0.5 and 5 eV, but rises to 66 μm² per μm³ by 5 eV. The sphere's plasmon needs ε₁ near −3.5 and a small ε₂.", "From 4.33 eV to 4.45 eV, ε₁ is negative for one polarisation and positive for another, and that is the widest of several such stretches. But to count as hyperbolic it has to be larger in size than ε₂ in both, and no such range is 0.05 eV wide. Within that stretch it comes nearest at 4.40 eV, where ε is −0.62 + 7.2i at 40° from a and 0.09 + 7.1i along b."]}, "run_times": {"this_property": ["r²SCAN single point with independent-particle optics (9 atoms, 576 k-points, 288-point k-mesh for the optics, 128 bands, k·p interpolation between the k-points): 3.7 min on 4 vCPUs (AMD EPYC)."]}}